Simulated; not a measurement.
{"formula": "Ta6NiRh", "space_group": "Pm-3", "property": "relaxed structure and formation energy", "method": {"name": "r²SCAN", "program": "dft", "known_error": "On alloys and other crystals with few anions or none in our tests, it missed measured formation enthalpies by 0.05 eV per atom and volumes by 1.5% on average. Its competing phases and elements may have used any of our builds. Put on one zero, their energies agreed within 0.13 meV per atom in nine of ten, but about one magnetic run in fifty ended in another state."}, "notes": ["A learned potential took the relaxation's first steps, and DFT finished it. No distortion of lower symmetry was looked for, except any that an order of spins or orbitals brings, so the crystal may be unstable against one.", "The values with spin–orbit coupling rest on a further run, with no atom moved. All the others leave it out.", "The hull is built from a list of measured and predicted phases of these elements, in the same method. Most of those were relaxed by a learned potential and then loosely by DFT, which in a few left the potential's cell as it was.", "In our tests the cohesive energies of 22 transition metals missed by 0.4 eV per atom on average, and a compound carries its elements' errors in proportion.", "The states at the Fermi level are averaged over about 0.1 eV.", "The formation energy is relative to bcc Ta, ferromagnetic fcc Ni and fcc Rh.", "Our list of phases has no other structure of this formula, so none was compared."], "structure": {"cell": {"a": 5.102}, "sites": [["Ta", "6f", 0.2495, 0, 0.5], ["Ni", "1a", 0, 0, 0], ["Rh", "1b", 0.5, 0.5, 0.5]], "relaxed_in": "r²SCAN", "before_relaxation": {"source": "a guess, made by putting other elements into a structure that a learned potential had relaxed, and scaling its cell", "space_group": "Pm-3", "cell": {"a": 5.118}, "sites": [["Ta", "6f", 0.2496, 0, 0.5], ["Ni", "1a", 0, 0, 0], ["Rh", "1b", 0.5, 0.5, 0.5]]}}, "values": {"formation_energy_eV_per_atom": -0.219, "energy_above_hull_meV_per_atom": 59, "cohesive_energy_eV_per_atom": 7.45, "band_gap_eV": 0.0, "states_at_fermi_level_per_eV_per_atom": 0.6, "unenhanced_sommerfeld_coefficient_mJ_per_K2_per_mol_of_atoms": 1.41, "density_g_per_cm3": 15.6, "volume_Å3_per_atom": 16.6, "magnetic_order": "none", "formation_energy_with_spin_orbit_eV_per_atom": -0.218, "band_gap_with_spin_orbit_eV": 0.0, "states_at_fermi_level_with_spin_orbit_per_eV_per_atom": 0.6, "dimensions_of_bonding": 3, "is_polar": false, "nearest_neighbours_Å": {"Ta–Ta": 2.55, "Ta–Ni": 2.85, "Ta–Rh": 2.85}, "neighbours": {"Ta": "10 Ta (1 at 2.55, 1 at 2.56 and 8 at 3.12 Å), 2 Ni at 2.85 Å and 2 Rh at 2.85 Å", "Ni": "12 Ta at 2.85 Å [icosahedron]", "Rh": "12 Ta at 2.85 Å [icosahedron]"}, "lowest_mixture_of_other_formulas": [{"formula": "Ta2Ni", "space_group": "I4/mcm", "share_of_atoms": 0.375, "formation_energy_eV_per_atom": -0.253, "structure_is_from": "the Materials Project"}, {"formula": "Ta5Rh", "space_group": "C2/m", "share_of_atoms": 0.375, "formation_energy_eV_per_atom": -0.247, "structure_is_from": "Alexandria"}, {"formula": "Ta3Rh", "space_group": "Pm-3n", "share_of_atoms": 0.25, "formation_energy_eV_per_atom": -0.364, "structure_is_by_analogy": true}], "energy_above_that_mixture_meV_per_atom": 59}, "notes_on_the_results": {"notes": ["No lower state came from starting with parallel or opposed spins."]}, "run_times": {"relaxation_and_ground_state": ["The learned potential PET-OMat, first guess at the structure, which DFT may not use (8 atoms): 8 s on 4 vCPUs (Intel Xeon).", "r²SCAN single point, 8 runs: from 6 s (8 atoms, 250 k-points, light settings) to 17 s (16 atoms, 5×5×5 k-mesh, spin-polarised, light settings) on 4 vCPUs (AMD EPYC), summing to 87 s.", "r²SCAN single point, 2 runs (16 atoms, 128 k-points, spin-polarised, light settings): 14 s each on 16 vCPUs (AMD EPYC).", "r²SCAN relaxation (8 atoms, 250 k-points, 5 steps): 12 s on 4 vCPUs (AMD EPYC).", "r²SCAN single point with band energies (8 atoms, 432 k-points, bands at 100 k-points): 18 s on 4 vCPUs (AMD EPYC).", "r²SCAN single point with density of states (8 atoms, 128 k-points, 1,024-point k-mesh for the density of states): 9 s on 4 vCPUs (AMD EPYC).", "r²SCAN+SOC single point with density of states (8 atoms, 128 k-points, 1,024-point k-mesh for the density of states): 12 s on 16 vCPUs (AMD EPYC).", "Together these used 20 vCPU-minutes."]}}